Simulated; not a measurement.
{"formula": "Sc4Sb2AsS", "space_group": "P2/m", "property": "electric field gradients and quadrupole couplings", "method": {"name": "r²SCAN", "program": "dft", "known_error": "In our tests on 74 crystals, 83 quadrupole couplings of various elements lay typically 10% from the measured ones, and within 25% four times in five, though small ones can be far off."}, "notes": ["The gradients are for atoms at rest. Vzz is the tensor's principal value of largest size. A coupling is the size of eQVzz/h, for the isotope's tabulated quadrupole moment Q (Stone, IAEA, INDC(NDS)-0833, 2021). A site's number counts its element's sites in the structure's order.", "Spin–orbit coupling is left out, which can move the gradients at and beside Sb. In our tests it moved some heavy elements' by next to nothing, and Bi's in Bi₂Se₃ by over half."], "caution": "Some of these results are doubtful; see the notes after them.", "structure": {"cell": {"a": 6.836, "b": 3.951, "c": 6.942, "beta": 109.17}, "sites": [["Sc", "2m", 0.2434, 0, 0.728], ["Sc", "2n", 0.2573, 0.5, 0.2719], ["Sb", "1a", 0, 0, 0], ["Sb", "1e", 0.5, 0.5, 0], ["As", "1f", 0, 0.5, 0.5], ["S", "1g", 0.5, 0, 0.5]], "relaxed_in": "r²SCAN", "starting_structure": "a calculated one from the Alexandria database"}, "values": {"sites": {"Sc1": {"Vzz_1e21_V_per_m2": 1.44, "asymmetry": 0.04, "isotope": "45Sc", "quadrupole_coupling_size_MHz": 7.65, "highest_NQR_line_MHz": 1.64}, "Sc2": {"Vzz_1e21_V_per_m2": -1.48, "asymmetry": 0.06, "isotope": "45Sc", "quadrupole_coupling_size_MHz": 7.89, "highest_NQR_line_MHz": 1.69}, "Sb1": {"Vzz_1e21_V_per_m2": -1.56, "asymmetry": 0.18, "isotope": "121Sb", "quadrupole_coupling_size_MHz": 20.5, "highest_NQR_line_MHz": 6.11}, "Sb2": {"Vzz_1e21_V_per_m2": -0.91, "asymmetry": 0.3, "isotope": "121Sb", "quadrupole_coupling_size_MHz": 12.0, "highest_NQR_line_MHz": 3.53}, "As": {"Vzz_1e21_V_per_m2": 0.91, "asymmetry": 0.86, "Vzz_axis": "along a", "isotope": "75As", "quadrupole_coupling_size_MHz": 6.82, "highest_NQR_line_MHz": 3.81}, "S": {"Vzz_1e21_V_per_m2": -1.13, "asymmetry": 0.91, "isotope": "33S", "quadrupole_coupling_size_MHz": 1.9, "highest_NQR_line_MHz": 1.07}}}, "ground_state": {"method": "r²SCAN", "program": "dft", "energy_above_hull_meV_per_atom": 44, "magnetic_order": "none"}, "notes_on_the_results": {"notes": ["By Löwdin's projections, As's p orbital along the axis of Vzz holds 1.40 electrons, and the two across it 1.39 each on average. These counts move charge from anions to cations, so they compare only between sites with like neighbours, and to about 0.03 electron. In our tests an imbalance of under 0.2 electron followed the gradient poorly.", "At Sc1, Sc2, Sb1, Sb2 and S, a coarser mesh of k-points may change the gradient by up to a quarter, or by 0.04 × 10²¹ V/m² where it is small.", "Where the asymmetry is near 1, Vzz's sign and axis say little."]}, "run_times": {"this_property": ["r²SCAN single point with electric field gradients, 2 runs (8 atoms): 16 s (1,008 k-points) and 29 s (2,304 k-points) on 16 vCPUs (AMD EPYC).", "r²SCAN single point (8 atoms, 490 k-points): 12 s on 16 vCPUs (AMD EPYC).", "Together these used 15 vCPU-minutes."]}}